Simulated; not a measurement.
{"formula": "TlPbPrBr6", "space_group": "P-31c", "property": "effective masses", "method": {"name": "r²SCAN+rVV10 without spin–orbit coupling or phonons, as the bare bands' conductivity masses, averaged over each edge's carriers at 300 K", "program": "Our DFT code and BoltzTraP2 26.3.1", "known_error": "Without spin–orbit coupling, masses in compounds of Tl, Pb, Bi, Po or At can be far off, and in our tests on two lead chalcogenides were about four times the measured ones or more."}, "notes": ["A carrier's mass is the harmonic mean over directions.", "The distance to the next band is the least at one k-point, among the states within 0.1 eV of the edge.", "Spin–orbit coupling on its heavy atoms can change the masses markedly.", "Real 4f levels, which are left out, can lie within the gap, and then take the place of a band edge.", "The remaining notes are on the crystal's structure and ground state.", "Pr is calculated as trivalent, with its 4f electrons held in the core, so their moment and levels are left out. Its PAW file is pslibrary's, regenerated with an added f projector that was set by agreement with VASP.", "The gap in r²SCAN+rVV10 is usually too narrow, but the 4f levels that are left out, above all Pr's and Tb's, can really lie inside a wide gap, and make the real one narrower still.", "With spin–orbit coupling a gap in r²SCAN+rVV10 is usually too narrow, so it needn't be nearer the real one than the gap without.", "The ground state's values with spin–orbit coupling are our DFT code's without it, plus the changes that VASP finds in r²SCAN, since our DFT code can't add it with our PAW files that hold 4f electrons in the core."], "caution": "The crystal's structure or ground state is in some doubt; see the notes after the results.", "structure": {"cell": {"a": 7.681, "c": 13.489}, "sites": [["Tl", "2b", 0, 0, 0], ["Pb", "2c", "1/3", "2/3", 0.25], ["Pr", "2d", "2/3", "1/3", 0.25], ["Br", "12i", 0.0097, 0.3696, 0.6257]], "relaxed_in": "r²SCAN+rVV10", "starting_structure": "a calculated one from the Alexandria database"}, "values": {"electron_mass_mₑ": 2.9, "electron_masses_by_direction_mₑ": {"in the ab plane": 3.9, "along c": 1.9}, "electron_density_of_states_mass_mₑ": 5.3, "effective_density_of_conduction_states_at_300_K_per_cm3": 3e+20, "conduction_bottom_at": "M", "distance_to_the_next_conduction_band_eV": 0.0, "hole_mass_mₑ": 0.98, "hole_masses_by_direction_mₑ": {"in the ab plane": 0.87, "along c": 1.3}, "hole_density_of_states_mass_mₑ": 0.94, "effective_density_of_valence_states_at_300_K_per_cm3": 2.3e+19, "valence_top_at": "Γ", "distance_to_the_next_valence_band_eV": 0.15}, "ground_state": {"method": "r²SCAN+rVV10", "program": "our DFT code", "energy_above_hull_meV_per_atom": 76, "magnetic_order_without_4f_moments": "none"}, "notes_on_the_results": {"notes": ["The remaining notes are on the crystal's structure and ground state.", "The ground state's band edges weren't searched for again with spin–orbit coupling, so its gap with that may be too wide."]}, "run_times": {"this_property": ["Our DFT code, r²SCAN+rVV10 single point with band energies, 6 runs (18 atoms, 18 k-points): from 9 s (bands at 12 k-points) to 76 s (bands at 320 k-points) on 16 vCPUs, summing to 4.3 min.", "BoltzTraP2, band interpolation and Boltzmann transport (18 atoms, 11 bands, 403 irreducible k-points): 6 s on 4 vCPUs (AMD EPYC).", "Together these used 70 vCPU-minutes."]}}